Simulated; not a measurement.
{"material": "amorphous SiO₂/largely crystalline HfO₂ with an oxide layer of 50% Ba and 50% Th", "family": "dipole layers between amorphous silica and largely crystalline hafnia", "design": {"dopant": "Ba", "codopant": "Th", "share": 50}, "added_cations_1e14_per_cm2": {"Ba": 3.63, "Th": 3.63}, "method": "Learned potentials made this structure. NEP89 quenched the two films, and PET-MAD relaxed them, and then, with every mass set to 25 u, melted the middle of the stack at 5000 K, held it at 3200 K for 4.5 ps, cooled it to 1400 K in 9 ps and then to 100 K, and relaxed it. r²SCAN at 500 eV (PAW, Γ point, dipole correction) then relaxed it for up to 12 steps, towards 0.12 eV/Å. Atoms tagged 0 stayed where the potentials put them, and those tagged 2 moved as one body. The undoped stacks' and crystalline oxides' values were calculated beforehand in the DFT code, with the same PAW files. A threshold shift is the vacuum step of a blank, which is the same stack with a layer of HfO₂, less this stack's.", "check_against_measurements": "This method missed its check: for six elements, differences between mean shifts were 0.32 V off, where 0.25 was allowed and predicting no change gives 0.44. That supports a large change's direction, and not its size. The other quantities are unchecked. No measured shift was compared for Ba. No measured shift was compared for Th.", "limits": "There is no silicon channel, gate metal or fixed charge, and the layer was put at the interface by hand. The potentials have no explicit long-range electrostatics. PET-MAD's energies favour large dipoles more than r²SCAN's do, so it probably exaggerates differences between layers. The slab's free faces can set its gap. The melt's height is fixed by an assumed volume for each oxide, which the added thickness mostly repeats.", "note": "This is one small glass. Its step scatters from glass to glass by 0.6 to 1.2 V, depending on the layer, so only the mean of many is a prediction. A state's shares are as the DFT code divides it among the atoms, and another division would give other shares.", "zero_of_the_shifts": "The blank only adds HfO₂ to HfO₂, which should shift nothing, yet its vacuum step lies 0.26 ± 0.05 V from that of the stack with no layer, for an unknown cause. So the zero of these shifts is unsure by about that much, and those from the blank were mostly more negative than the measured ones.", "threshold_shift_of_all_cells_V": {"mean": -1.018, "standard_error": 0.074, "cells": 128, "mean_from_the_stack_with_no_layer": -0.753}, "r2SCAN": {"vacuum_step_hafnia_less_silica_eV": -1.293, "slab_gap_eV": 3.946, "highest_filled_state_shares": {"O": 0.93, "Si": 0.03, "Hf": 0.0, "Th": 0.0, "Ba": 0.04}, "lowest_empty_state_shares": {"O": 0.4, "Si": 0.0, "Hf": 0.6, "Th": 0.0, "Ba": 0.0}, "threshold_shift_V": -0.333, "largest_force_left_eV_per_angstrom": 0.094, "dopants": {"Ba": {"effective_coordination_number": 4.91, "oxygen_bond_angstrom": 2.678, "share_of_its_oxygens_on_Si": 0.43, "share_of_its_oxygens_on_Hf": 0.7}, "Th": {"effective_coordination_number": 6.12, "oxygen_bond_angstrom": 2.383, "share_of_its_oxygens_on_Si": 0.58, "share_of_its_oxygens_on_Hf": 0.79}}, "Si_O_Si_bridges": 38, "oxygens_on_one_Si": 20, "O_O_bonds": 0}, "structure_from_the_learned_potentials": {"cell_angstrom": [10.5, 10.5, 30.0], "elements": "O Si O O O O O O O O O O O Si Si Si O O Si Si O O O O Si Si O Si Si O Si O Si O O O O Si O Si Si O O O Si O O O O O Si O O O O O O O Si O Si O Si O O Si Si Si Si O O O O Hf O O O Hf O O O Hf O O Hf O O Hf Hf O O Hf O O O O Hf O O O O Hf Hf O Hf O Hf Hf O Hf O O O Hf O O Hf O O Hf O O O Hf Hf O Hf O O O O Hf Hf O O Hf O O O O O Hf O O O O O Th O O Ba O Ba O Th O Ba Ba O O O O Th Th", "tags": "10011000111011110011001000001110011011000111110101101001111000011100110012112122211122112221111112212122222121121222112122112111221221122111222111111111111111111111", "positions_angstrom": [[5.286, 0.647, 14.484], [8.002, 7.991, 6.097], [7.133, 3.147, 7.468], [7.912, 6.594, 9.627], [2.013, 4.023, 13.446], [8.863, 3.274, 5.56], [6.727, 7.056, 5.71], [1.797, 2.548, 8.547], [4.08, 10.026, 16.926], [5.291, 7.177, 11.994], [3.264, 8.465, 10.196], [3.029, 1.208, 6.633], [7.994, 0.104, 14.423], [5.857, 1.081, 10.978], [0.191, 1.883, 11.985], [4.84, 8.158, 13.196], [7.755, 9.486, 5.435], [6.931, 1.698, 5.211], [5.589, 5.553, 12.071], [2.584, 4.234, 16.843], [6.109, 5.636, 7.843], [7.339, 0.576, 7.571], [0.278, 2.627, 10.505], [2.779, 5.827, 8.448], [5.842, 5.8, 6.256], [6.678, 1.872, 8.338], [9.803, 2.257, 8.016], [6.895, 0.259, 6.013], [4.624, 9.006, 9.532], [6.912, 5.285, 12.895], [6.531, 0.028, 13.704], [10.271, 7.116, 8.228], [10.006, 3.238, 6.697], [4.616, 2.004, 11.422], [4.26, 4.809, 12.652], [5.298, 10.439, 6.015], [7.019, 1.68, 16.318], [8.423, 1.091, 15.614], [10.113, 4.796, 7.143], [2.876, 5.554, 6.849], [8.895, 7.682, 8.886], [6.884, 1.839, 9.931], [9.508, 2.232, 15.307], [5.705, 5.297, 10.417], [2.579, 10.1, 16.21], [0.487, 0.248, 9.335], [8.03, 8.326, 7.681], [2.311, 6.88, 12.166], [1.516, 6.285, 6.264], [6.758, 0.739, 12.279], [10.436, 9.865, 10.606], [4.183, 9.732, 8.18], [9.949, 3.015, 12.841], [0.881, 2.665, 6.048], [4.234, 6.1, 6.125], [9.345, 8.755, 10.074], [3.663, 3.093, 17.27], [5.401, 10.124, 10.413], [2.538, 8.386, 11.625], [3.01, 3.944, 6.655], [10.464, 6.344, 6.804], [6.355, 4.455, 5.441], [4.367, 0.51, 7.218], [1.074, 9.06, 11.433], [2.92, 1.021, 15.367], [6.301, 6.319, 9.284], [2.219, 2.569, 6.967], [7.271, 3.165, 5.855], [0.419, 1.858, 9.107], [5.607, 7.769, 9.255], [9.401, 7.14, 5.798], [5.075, 1.674, 8.121], [7.378, 7.551, 21.091], [9.135, 10.104, 24.361], [5.45, 1.258, 18.502], [2.604, 7.598, 18.489], [5.634, 8.64, 22.968], [8.405, 3.648, 19.405], [2.135, 0.863, 22.781], [2.136, 3.388, 22.969], [7.385, 0.897, 24.737], [5.612, 6.177, 20.66], [2.408, 8.571, 15.704], [9.012, 7.267, 18.826], [7.384, 7.522, 23.258], [3.883, 6.148, 24.729], [7.443, 5.203, 20.336], [2.678, 5.856, 13.899], [2.135, 10.105, 24.362], [3.886, 8.956, 24.789], [9.133, 0.858, 22.778], [7.344, 8.247, 19.074], [3.794, 2.209, 21.09], [9.023, 0.34, 16.918], [7.218, 2.383, 20.847], [0.647, 9.944, 20.401], [5.447, 2.71, 19.957], [3.885, 0.898, 24.733], [2.135, 8.638, 22.97], [7.916, 10.026, 19.888], [5.636, 6.114, 22.776], [2.287, 8.275, 20.288], [3.885, 2.273, 23.262], [9.135, 3.383, 22.973], [5.635, 4.857, 24.358], [7.382, 3.708, 24.788], [3.883, 7.524, 23.259], [0.036, 3.993, 14.456], [7.384, 8.956, 24.784], [4.757, 1.562, 16.438], [3.161, 5.516, 15.965], [0.386, 3.705, 24.788], [0.505, 7.298, 21.069], [5.636, 10.106, 24.361], [9.136, 8.635, 22.97], [0.382, 6.146, 24.738], [9.544, 0.484, 20.775], [3.816, 7.223, 21.133], [9.138, 6.107, 22.777], [2.208, 0.975, 20.614], [2.129, 6.112, 22.779], [3.885, 3.707, 24.787], [0.357, 1.978, 21.224], [9.222, 6.369, 20.662], [0.384, 7.518, 23.263], [9.858, 0.473, 11.656], [7.384, 0.67, 18.23], [1.688, 4.841, 18.009], [0.385, 8.954, 24.789], [7.384, 6.149, 24.729], [6.152, 6.219, 16.502], [2.134, 4.856, 24.361], [7.384, 2.27, 23.263], [9.993, 4.675, 20.134], [5.59, 7.289, 18.98], [0.385, 2.27, 23.262], [5.635, 3.39, 22.967], [6.797, 9.404, 17.562], [9.133, 1.66, 19.152], [1.802, 2.044, 19.038], [5.637, 0.864, 22.78], [9.135, 4.855, 24.361], [0.383, 0.895, 24.733], [5.082, 3.128, 15.106], [6.631, 3.498, 18.38], [3.602, 9.114, 12.675], [6.238, 8.924, 13.559], [3.6, 2.311, 13.426], [4.703, 4.564, 20.093], [8.843, 5.001, 14.906], [8.678, 6.868, 13.039], [3.298, 9.914, 20.218], [2.758, 4.481, 10.323], [0.726, 5.994, 14.419], [7.052, 4.33, 16.104], [9.058, 3.839, 17.535], [0.512, 7.016, 16.985], [2.075, 4.576, 20.47], [1.675, 1.518, 12.489], [1.277, 10.466, 17.081], [1.407, 3.452, 15.913], [4.328, 7.232, 14.407], [0.357, 1.974, 17.442], [4.378, 7.606, 16.867]]}, "structure_after_r2SCAN": {"cell_angstrom": [10.5, 10.5, 30.0], "elements": "O Si O O O O O O O O O O O Si Si Si O O Si Si O O O O Si Si O Si Si O Si O Si O O O O Si O Si Si O O O Si O O O O O Si O O O O O O O Si O Si O Si O O Si Si Si Si O O O O Hf O O O Hf O O O Hf O O Hf O O Hf Hf O O Hf O O O O Hf O O O O Hf Hf O Hf O Hf Hf O Hf O O O Hf O O Hf O O Hf O O O Hf Hf O Hf O O O O Hf Hf O O Hf O O O O O Hf O O O O O Th O O Ba O Ba O Th O Ba Ba O O O O Th Th", "tags": "10011000111011110011001000001110011011000111110101101001111000011100110012112122211122112221111112212122222121121222112122112111221221122111222111111111111111111111", "positions_angstrom": [[5.21, 0.814, 14.478], [8.002, 7.991, 6.097], [7.133, 3.147, 7.468], [7.906, 6.594, 9.614], [1.936, 4.041, 13.645], [8.863, 3.274, 5.56], [6.727, 7.056, 5.71], [1.797, 2.548, 8.547], [3.892, 10.109, 16.977], [5.305, 7.198, 12.143], [3.271, 8.452, 10.221], [3.029, 1.208, 6.633], [7.855, 0.176, 14.569], [5.867, 1.082, 11.004], [0.183, 1.911, 11.985], [4.744, 8.171, 13.308], [7.755, 9.486, 5.435], [6.931, 1.698, 5.211], [5.538, 5.558, 12.115], [2.342, 4.309, 16.977], [6.109, 5.636, 7.843], [7.339, 0.576, 7.571], [0.214, 2.669, 10.502], [2.779, 5.827, 8.448], [5.842, 5.8, 6.256], [6.678, 1.872, 8.338], [9.803, 2.257, 8.016], [6.895, 0.259, 6.013], [4.618, 9.018, 9.545], [6.848, 5.22, 12.932], [6.434, 0.087, 13.768], [10.271, 7.116, 8.228], [10.006, 3.238, 6.697], [4.665, 2.043, 11.461], [4.176, 4.839, 12.666], [5.298, 10.439, 6.015], [6.81, 1.744, 16.464], [8.224, 1.188, 15.761], [10.113, 4.796, 7.143], [2.876, 5.554, 6.849], [8.895, 7.682, 8.886], [6.893, 1.82, 9.932], [9.25, 2.377, 15.443], [5.663, 5.358, 10.45], [2.391, 10.223, 16.25], [0.495, 0.273, 9.35], [8.03, 8.326, 7.681], [2.275, 6.878, 12.183], [1.516, 6.285, 6.264], [6.758, 0.669, 12.302], [10.431, 9.881, 10.607], [4.183, 9.732, 8.18], [9.929, 2.979, 12.912], [0.881, 2.665, 6.048], [4.234, 6.1, 6.125], [9.341, 8.78, 10.049], [3.397, 3.137, 17.382], [5.373, 10.144, 10.423], [2.515, 8.381, 11.636], [3.01, 3.944, 6.655], [10.464, 6.344, 6.804], [6.355, 4.455, 5.441], [4.367, 0.51, 7.218], [1.064, 9.066, 11.422], [2.812, 1.09, 15.348], [6.291, 6.331, 9.291], [2.219, 2.569, 6.967], [7.271, 3.165, 5.855], [0.412, 1.878, 9.118], [5.61, 7.786, 9.265], [9.401, 7.14, 5.798], [5.075, 1.674, 8.121], [7.074, 7.622, 21.294], [8.819, 10.17, 24.568], [5.235, 1.33, 18.576], [2.301, 7.686, 18.66], [5.319, 8.706, 23.175], [8.05, 3.722, 19.603], [1.819, 0.929, 22.988], [1.82, 3.455, 23.176], [7.07, 0.964, 24.944], [5.284, 6.244, 20.852], [2.17, 8.67, 15.832], [8.722, 7.302, 19.02], [7.068, 7.588, 23.465], [3.568, 6.214, 24.936], [7.127, 5.272, 20.571], [2.528, 5.902, 13.977], [1.82, 10.172, 24.57], [3.57, 9.022, 24.996], [8.817, 0.924, 22.985], [7.064, 8.289, 19.284], [3.507, 2.27, 21.282], [8.821, 0.45, 17.075], [6.826, 2.472, 20.958], [0.34, 10.01, 20.598], [5.091, 2.78, 20.026], [3.57, 0.964, 24.94], [1.82, 8.705, 23.177], [7.652, 10.08, 20.058], [5.32, 6.181, 22.983], [1.973, 8.339, 20.457], [3.569, 2.339, 23.469], [8.819, 3.45, 23.18], [5.32, 4.923, 24.565], [7.066, 3.774, 24.995], [3.568, 7.59, 23.466], [-0.123, 4.047, 14.524], [7.068, 9.022, 24.991], [4.558, 1.662, 16.518], [2.892, 5.607, 16.108], [0.071, 3.771, 24.995], [0.194, 7.359, 21.275], [5.32, 10.173, 24.568], [8.821, 8.701, 23.177], [0.067, 6.212, 24.945], [9.25, 0.559, 20.969], [3.498, 7.295, 21.334], [8.823, 6.174, 22.984], [1.917, 1.041, 20.829], [1.814, 6.178, 22.986], [3.57, 3.773, 24.994], [0.052, 2.043, 21.434], [8.919, 6.416, 20.866], [0.069, 7.584, 23.47], [9.867, 0.488, 11.67], [7.151, 0.681, 18.366], [1.46, 4.876, 18.179], [0.07, 9.021, 24.996], [7.069, 6.215, 24.936], [5.946, 6.338, 16.634], [1.819, 4.922, 24.568], [7.068, 2.337, 23.47], [9.668, 4.72, 20.321], [5.293, 7.355, 19.167], [0.07, 2.336, 23.469], [5.319, 3.456, 23.174], [6.58, 9.414, 17.721], [8.839, 1.74, 19.347], [1.524, 2.125, 19.263], [5.322, 0.93, 22.988], [8.82, 4.921, 24.568], [0.067, 0.962, 24.94], [4.923, 3.252, 15.266], [6.304, 3.671, 18.515], [3.544, 9.118, 12.705], [6.101, 8.979, 13.743], [3.574, 2.392, 13.446], [4.375, 4.643, 20.269], [8.727, 5.11, 15.091], [8.487, 6.946, 13.28], [2.993, 9.975, 20.422], [2.692, 4.526, 10.365], [0.561, 6.059, 14.385], [6.876, 4.414, 16.282], [8.77, 3.916, 17.738], [0.281, 7.012, 17.098], [1.757, 4.638, 20.668], [1.705, 1.61, 12.402], [1.129, 10.732, 17.109], [1.123, 3.567, 16.073], [4.153, 7.28, 14.51], [0.088, 2.133, 17.648], [4.162, 7.683, 17.017]]}, "run_times": ["melt and quench of 2 cells with the learned potential PET-MAD, 64 runs (164 atoms): 2,105 to 6,146 s each on 4 vCPUs (AMD EPYC, Intel Xeon).", "r²SCAN relaxation, 128 runs (164 atoms): 163 to 2,644 s each on 16 vCPUs (AMD EPYC, Intel Xeon).", "HSE06 single point, 4 runs (164 atoms): 470 to 730 s each on 16 vCPUs (AMD EPYC, Intel Xeon)."]}